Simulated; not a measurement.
{"formula": "BaAu2SnSe4", "space_group": "I222", "property": "lattice thermal conductivity", "of": {"temperature_K": 300}, "method": {"name": "the phonons' Boltzmann equation with three-phonon, four-phonon and isotope scattering, and wave-like tunnelling between branches, on forces from r²SCAN+rVV10", "program": "The DFT code, phono3py 4.13 and FourPhonon 1.3, with our own scripts for the force constants", "known_error": "In our test of r²SCAN near 300 K on 44 crystals that are bonded in three dimensions, it lay typically 13% above single crystals' measured values and 50% above polycrystals', and one in ten was off by a factor of 2."}, "notes": ["The crystal is taken as perfectly ordered, and any mixing of its elements on one kind of site, as in a solid solution, would usually lower the conductivity, and greatly if their masses differ widely.", "The conductivity is a mean over directions, for the perfect lattice as it is at 0 K, whether or not that survives to this temperature.", "The force constants were fitted to the forces in 178 randomly displaced supercells, with Born charges found by perturbation theory with r²SCAN.", "The strongest bonds set the cubic forces' share, which says little of a loosely held atom.", "The carriers' medians are weighted by the heat that each mode carries, and that of the free path needn't be the product of the other two. These medians follow whichever modes still carry the heat, so more scattering can raise them.", "The carriers' speed along a direction is only its part that way, and the figures that name no direction are of the mean.", "Branches are counted from the lowest at each wavevector.", "The phonons' mesh has 1,458 wavevectors, and a listed mode's share of the heat is that of all its equivalent wavevectors together. The modes nearest Γ also stand for the longer waves that the mesh misses, so their shares, and those of the lowest frequencies, depend on the mesh.", "Tunnelling between branches is in the conductivity, and is left out of the shares of the heat and of the medians.", "Wavevectors q are in the reciprocal axes of the conventional cell.", "The values leave out spin–orbit coupling."], "caution": "The crystal's structure or ground state is in some doubt; see the notes after the results.", "values": {"conductivity_W_per_m_K": 0.83, "conductivity_by_axis_W_per_m_K": {"a": 1.1, "b": 0.51, "c": 0.85}, "isotopically_pure_conductivity_W_per_m_K": 0.84, "conductivity_in_100_nm_grains_W_per_m_K": 0.67, "conductivity_by_axis_within_one_100_nm_grain_W_per_m_K": {"a": 0.94, "b": 0.41, "c": 0.65}, "frequency_below_which_heat_is_carried_in_100_nm_grains_cm-1": {"50%": 28, "90%": 74}, "percent_of_heat_by_the_lowest_three_branches_in_100_nm_grains": 67, "lattice_thermal_diffusivity_mm2_per_s": 0.6, "isochoric_heat_capacity_MJ_per_m3_K": 1.39, "heat_carriers": {"median_free_path_nm": 11, "median_speed_km_per_s": 1.0, "median_lifetime_ps": 11, "percent_of_heat_capacity_that_carries_half_the_heat": 1.7}, "heat_carriers_along_the_best_direction": {"median_speed_km_per_s": 0.93, "median_lifetime_ps": 10, "percent_of_heat_capacity_that_carries_half_the_heat": 1.3}, "heat_carriers_along_the_worst_direction": {"median_speed_km_per_s": 0.76, "median_lifetime_ps": 11, "percent_of_heat_capacity_that_carries_half_the_heat": 0.59}, "frequency_below_which_heat_is_carried_cm-1": {"50%": 24, "90%": 65}, "percent_of_heat_by_frequency_cm-1": {"0 to 10": 13, "10 to 20": 26, "20 to 30": 25, "30 to 40": 14, "40 to 50": 8, "50 to 60": 4, "60 to 70": 3, "70 to 80": 2, "80 to 90": 2, "over 90": 4}, "percent_of_heat_by_branch": {"1": 23, "2": 26, "3": 23, "4": 5, "5": 4, "6": 2, "7 to 24": 16}, "modes_that_carry_the_most_heat": [{"branch": 3, "at": "q = (0, 0, 1/9)", "equivalent_wavevectors": 2, "frequency_cm-1": 11, "speed_km_per_s": 2.3, "lifetime_ps": 120, "percent_of_heat": 3.5}, {"branch": 2, "at": "q = (0, 0, 1/9)", "equivalent_wavevectors": 2, "frequency_cm-1": 6, "speed_km_per_s": 1.4, "lifetime_ps": 200, "percent_of_heat": 1.9}, {"branch": 3, "at": "q = (1/9, 0, 1/9)", "equivalent_wavevectors": 4, "frequency_cm-1": 19, "speed_km_per_s": 2.7, "lifetime_ps": 21, "percent_of_heat": 1.6}, {"branch": 2, "at": "q = (1/9, 1/9, 1/9)", "equivalent_wavevectors": 8, "frequency_cm-1": 12, "speed_km_per_s": 1.4, "lifetime_ps": 46, "percent_of_heat": 1.6}, {"branch": 3, "at": "q = (1/9, 0, 0)", "equivalent_wavevectors": 2, "frequency_cm-1": 17, "speed_km_per_s": 2.9, "lifetime_ps": 26, "percent_of_heat": 1.6}, {"branch": 3, "at": "q = (1/9, 1/9, 1/9)", "equivalent_wavevectors": 8, "frequency_cm-1": 23, "speed_km_per_s": 2.6, "lifetime_ps": 12, "percent_of_heat": 1.6}, {"branch": 3, "at": "q = (0, 1/9, 0)", "equivalent_wavevectors": 2, "frequency_cm-1": 10, "speed_km_per_s": 2.2, "lifetime_ps": 51, "percent_of_heat": 1.4}, {"branch": 1, "at": "q = (1/9, 1/9, 1/9)", "equivalent_wavevectors": 8, "frequency_cm-1": 9, "speed_km_per_s": 1.3, "lifetime_ps": 47, "percent_of_heat": 1.4}], "heat_capacity_weighted_anharmonic_linewidth_percent_of_frequency": 3.3, "that_linewidth_without_four_phonon_scattering_percent": 2.1, "cubic_forces_at_classical_thermal_displacements_percent_of_harmonic": 22, "four_phonon_percent_of_heat_carrying_phonons_scattering": 13, "tunnelling_percent_of_conductivity": 9}, "structure": {"cell": {"a": 6.83, "b": 8.052, "c": 8.375}, "sites": [["Ba", "2a", 0, 0, 0], ["Au", "4j", 0, 0.5, 0.1757], ["Sn", "2c", 0, 0, 0.5], ["Se", "8k", 0.2136, 0.1829, 0.3209]], "relaxed_in": "r²SCAN+rVV10", "starting_structure": "a calculated one, made by putting other elements into a structure from the Materials Project or the Crystallography Open Database and relaxing it with the learned potential PET-OMat"}, "ground_state": {"method": "r²SCAN+rVV10", "program": "dft", "energy_above_hull_meV_per_atom": 22, "magnetic_order": "none"}, "notes_on_the_results": {"notes": ["The conductivity would be 15% higher without four-phonon scattering, and unchanged in the relaxation-time approximation.", "Our own correction for the longest sound waves, which phono3py's mesh samples poorly, gives 9% of the conductivity.", "The grains' walls are taken to scatter every phonon. The conductivity in grains includes 0.07 W/(m K) of tunnelling, which was calculated again with the walls' scattering added to the modes' widths. The values by axis within one grain include tunnelling.", "Tunnelling isn't calculated again for the mean values without four-phonon scattering and with one isotope of each element, but is held at 0.07 W/(m K).", "By the fitted force constants, the lowest optical mode at Γ is 29 cm⁻¹, with 57% of its kinetic energy on Ba, 29% on Se and 12% on Au; and the lowest mode of the waves that double the cell, at q = (1/2, 1/2, 0), is 17 cm⁻¹, with 45% of its kinetic energy on Se, 32% on Au and 14% on Sn. Under 40 cm⁻¹ the fit can be off by tens of cm⁻¹, and can hide a weak instability. A mode can be low because its atoms are heavy, so these shares needn't show which atom is held most loosely.", "A separate calculation of its harmonic spectrum, by frozen waves, found no imaginary mode at its own wavevectors.", "The remaining notes are on the crystal's structure and ground state.", "The crystal lies 22 meV per atom above another structure of this formula, one built by analogy with a form of BaAu₂SnS₄, in space group C222_1.", "At its size, the gap in r²SCAN+rVV10 is typically 20 to 40% too narrow, by our tests, and can be under half the real one."]}, "run_times": {"this_property": ["Drawing of randomly displaced supercells: 1 s on 4 vCPUs (Intel Xeon).", "r²SCAN+rVV10 single point, 156 runs: from 6 s (24 atoms, 12 k-points) to 51 s (40 atoms, 2×2×2 k-mesh) on 16 vCPUs, summing to 41 min.", "r²SCAN+rVV10 single point, 26 runs: from 22 s (24 atoms, 9 k-points) to 34 s (32 atoms, 6 k-points) on 4 vCPUs (Intel Xeon), summing to 12 min.", "r²SCAN DFPT permittivity and Born charges with their ground state (8 atoms, 108 k-points, further k-points of its own for the field's response): 33 s on 16 vCPUs (AMD EPYC).", "phono3py and FourPhonon, phonon Boltzmann transport with three-phonon scattering and randomly sampled four-phonon processes, after a fit of force constants to given forces (8 atoms, 1,458 three-phonon q-points): 5.4 min on 16 vCPUs (AMD EPYC).", "Together these used 13 vCPU-hours."]}}